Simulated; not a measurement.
{"formula": "Cs4KReO6", "space_group": "C2/m", "property": "refractive index and optical absorption", "method": {"name": "r²SCAN by independent particles, moved to HSE06's gap, without excitons, local fields, phonons or spin–orbit coupling", "program": "dft", "known_error": "In our tests on 54 crystals with direct gaps over 1.2 eV, it missed the refractive index measured below the gap by 3% on average, while Abbe numbers were about a quarter too high, and absorption near the edge was often only half the measured."}, "notes": ["If p, d or f levels of Re form a band edge, spin–orbit coupling mixes them, which can brighten a weak or forbidden transition, though not one that parity forbids, and can shrink the spread between polarisations.", "The onsets share the error of HSE06's gap. In our tests on 25 oxides of early transition metals to which it gave 2 to 4 eV, HSE06 missed the measured gap, mostly an edge of absorption, by 0.4 eV on average, and was usually too wide.", "Coordinates of k are in the reciprocal axes of the conventional cell.", "The remaining notes are on the crystal's structure and ground state.", "The gap in r²SCAN is typically 20 to 30% too narrow, by our tests."], "structure": {"cell": {"a": 6.894, "b": 12.022, "c": 6.651, "beta": 114.14}, "sites": [["Cs", "4g", 0, 0.3332, 0], ["Cs", "4h", 0, 0.1665, 0.5], ["K", "2a", 0, 0, 0], ["Re", "2d", 0, 0.5, 0.5], ["O", "4i", 0.3393, 0, 0.6732], ["O", "8j", 0.1819, 0.3891, 0.6866]], "relaxed_in": "r²SCAN", "starting_structure": "a calculated one from the Open Quantum Materials Database"}, "values": {"refractive_index_at_long_wavelengths": 1.97, "electronic_permittivity": 3.9, "refractive_index_at_589_nm": 2.05, "refractive_index_at_589_nm_by_polarisation": {"perpendicular to the bc plane": 2.04, "along b": 2.05, "along c": 2.06}, "birefringence_at_long_wavelengths": 0.024, "birefringence_at_589_nm": 0.028, "abbe_number": 17, "onset_of_direct_absorption_at_1_per_μm_eV": 3.89, "onset_above_band_gap_eV": 0.34, "onset_of_direct_absorption_at_10_per_μm_eV": 4.16, "direct_absorption_at_589_nm_per_μm": 0, "efficiency_of_an_ideal_solar_cell_0.5_μm_thick_by_direct_absorption_percent": 0.1}, "ground_state": {"method": "r²SCAN", "program": "dft", "energy_above_hull_meV_per_atom": 14, "magnetic_order": "none"}, "notes_on_the_results": {"notes": ["Every transition is moved up by 0.93 eV, which makes the least direct gap 3.63 eV, as in HSE06. The band gap in HSE06 is 3.55 eV, and without phonons nothing is absorbed between the two.", "The transition across r²SCAN's least direct gap, at the zone-boundary point k = (0, 1, 0), is forbidden or nearly so: its Kane energy 2|p|²/m is under 0.01 eV. The first transition at that point whose mean Kane energy is 1 eV or more lies 0.60 eV higher.", "Some polarisation reaches 1 per μm at 3.85 eV, and at 4.03 eV all of them do, a spread of 0.18 eV. The first polarisation lies along b and the last at 38° from c, 90° apart.", "Up to 11 eV, the mean ε₂, smoothed by 0.1 eV, has peaks of 10 at 4.7 eV, 2.7 at 6.2 eV, 2.5 at 8.5 eV and 2.3 at 9.8 eV."]}, "run_times": {"this_property": ["HSE06 single point with band energies (12 atoms, 36 k-points, bands at 6 k-points): 28 s on 16 vCPUs (Intel Xeon).", "r²SCAN single point with independent-particle optics (12 atoms, 80 k-points, 102 bands, k·p interpolation between the k-points): 67 s on 4 vCPUs (Intel Xeon).", "r²SCAN single point with independent-particle optics (12 atoms, 80 k-points, 1 k-point for the optics, 28 empty bands): 23 s on 4 vCPUs (Intel Xeon).", "Together these used 13 vCPU-minutes."]}}